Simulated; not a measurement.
{"film": "amorphous In–Ga–Zn oxide (In:Ga:Zn = 5:1:6)", "defect": "an oxygen vacancy", "method": "Plane-wave PAW DFT in VASP 6.6.1, with the potentials In_d, Ga_d_GW, Zn, O and H, at 450 eV, in a periodic amorphous cell of about 72 metal atoms, made self-consistent at the one k-point (¼, ¼, ¼). Each run begins with a rough one in PBEsol, which in a charged cell gives a BRMIX warning, as it starts from neutral atoms. Every run is a single point at a structure that r²SCAN relaxed in our DFT code, in a cell that a learned potential had quenched. A defect's structure is a minimum from a search about one site. It needn't be the lowest there, nor its charge the stable one. The cell has one defect for about 100 O, and a uniform background cancels any charge. Its O are matched to the perfect film's by the least movement, which also names any vacant site, and a distance from the defect is from the nearest of that site and its H. r²SCAN and LAK are meta-GGAs, and HSE06 is a screened hybrid. A quadrupole coupling, as NMR sees it, is C_Q = eQV_zz/h, where V_zz is the largest principal value in size of the electric field gradient at the nucleus, with the atoms at rest and no spin. η is that tensor's asymmetry, from 0 to 1, and near 1 the sign of C_Q means little. Q is 2.85783 for ²H, −25.58 for ¹⁷O, 772 for ¹¹⁵In, 107 for ⁷¹Ga and 122 for ⁶⁷Zn, in mb (Pyykkö, Mol. Phys. 116, 1328, 2018), the last good to 8%. The cores are frozen, so their polarisation is left out. The atoms described are any H, any hydroxyl's O, the nearest metal to any H on metal and, where electrons are trapped, the nearby metal or pair of metals whose spheres gain most s electrons in r²SCAN. Beside an H, those must also match the metals that hold the electrons in our DFT code. If that leaves no O or no metal, the most changed one is added, which is that within 4 Å whose 1s level the defect moves most, up or down. In, Ga and Zn count as bonded to O within 2.65, 2.35 and 2.5 Å, and to H within 2.45, 2.2 and 2.25, and H to O within 1.3. Sites with no such form, which can be most of them, give no value. Two sites that lead to one form count once, and a quantity is over those that have it in all its methods.", "film's_making": "The film is modelled by 7 cubic, periodic and stoichiometric cells of 162 atoms, with no surface and no hydrogen of their own. A learned potential cooled each from a melt, at 10 K/ps from 1,900 to 700 K, at no pressure. 1 more of this film's cells was dropped for beginning to crystallise. r²SCAN relaxed the cells to zero pressure, though a cube keeps a shear stress of about 1 GPa, and aged them: it put a vacancy (neutral, and +2) or a proton at each O, or a hydride beside each metal atom, relaxed, undid that and relaxed again, and kept any form that was over 0.04 eV lower with no O–O or metal–metal bond. A wider search can still find lower ones. A sputtered or ALD film isn't made so, and its structure may differ.", "known_errors": "Against PySCF's r²SCAN with all electrons in 11 small molecules, the gradients at In, Ga and Zn were on average 10 to 12% too small with the usual potentials, and 2 to 4% with semicore ones, which free the next s and p shells. With either they were about 4% too small at O, and 3% too large at H. In four cells of amorphous InGaZnO₄, semicore potentials raised In's by 10%, Ga's by 9% and Zn's by 4%. No value here is corrected for that. In five defects' cells with the usual potentials, a cutoff of 600 eV or four k-points moved an element's in r²SCAN by under 1% on average. No larger cell was tried, and no second code has repeated a film.", "lab_check": "Against seven measured couplings of Zn, Ga and O in crystalline oxides and hydroxides, r²SCAN's median miss was 20%, which misses our bar of 15%, LAK's 20% and HSE06's 18%. r²SCAN's were 20 to 26% too small at three Ga, 43% at the one Zn, and up to 17% too large at three O. With semicore potentials, which we tried afterwards, its median miss was 18%. We found none at In or H, or in a film.", "summary_of": "Quadrupole couplings", "density_g/cm³": 6.14, "cells": 7, "the size of ¹¹⁵In's C_Q at a metal with a share of the trapped electrons at charge 0, in MHz": {"values": 25, "how_many_of_those_are_of_a_form_that": {"is shallow in r²SCAN, and may ionise in a larger cell": 3, "leaves a lasting rearrangement of the film": 5}, "mean": {"r²SCAN": 239, "LAK": 247, "HSE06": 256}, "standard_deviation": {"r²SCAN": 76, "LAK": 78, "HSE06": 81}, "mean_by_the_atom's_neighbours,_or_for_a_hydroxyl's_H_by_its_O's": {"3 O (14 values)": {"r²SCAN": 262, "LAK": 272, "HSE06": 280}, "4 O (8 values)": {"r²SCAN": 211, "LAK": 216, "HSE06": 226}, "5 O (3 values)": {"r²SCAN": 203, "LAK": 213, "HSE06": 218}}}, "the size of ¹¹⁵In's C_Q at the most changed metal within 4 Å at charge +2, in MHz": {"values": 14, "how_many_of_those_are_of_a_form_that": {"leaves a lasting rearrangement of the film": 5, "relaxes to another structure in HSE06": 1, "lies over another that a wider search found at its site": 1}, "mean": {"r²SCAN": 288, "LAK": 285, "HSE06": 307}, "standard_deviation": {"r²SCAN": 127, "LAK": 124, "HSE06": 135}, "least": {"r²SCAN": 73, "LAK": 73, "HSE06": 78}, "most": {"r²SCAN": 589, "LAK": 583, "HSE06": 626}, "mean_by_the_atom's_neighbours,_or_for_a_hydroxyl's_H_by_its_O's": {"4 O (7 values)": {"r²SCAN": 335, "LAK": 330, "HSE06": 356}, "5 O (6 values)": {"r²SCAN": 241, "LAK": 238, "HSE06": 256}}}, "the size of ¹⁷O's C_Q at the most changed O within 4 Å at charge +2, in MHz": {"values": 28, "how_many_of_those_are_of_a_form_that": {"leaves a lasting rearrangement of the film": 9, "relaxes to another structure in HSE06": 1, "lies over another that a wider search found at its site": 2}, "mean": {"r²SCAN": 3.25, "LAK": 3.06, "HSE06": 3.4}, "standard_deviation": {"r²SCAN": 1.38, "LAK": 1.28, "HSE06": 1.44}, "least": {"r²SCAN": 0.96, "LAK": 0.95, "HSE06": 1.0}, "most": {"r²SCAN": 5.88, "LAK": 5.49, "HSE06": 6.14}, "mean_by_the_atom's_neighbours,_or_for_a_hydroxyl's_H_by_its_O's": {"In2Zn (3 values)": {"r²SCAN": 4.45, "LAK": 4.2, "HSE06": 4.63}, "In4 (3 values)": {"r²SCAN": 2.57, "LAK": 2.46, "HSE06": 2.69}, "InGaZn2 (5 values)": {"r²SCAN": 2.76, "LAK": 2.61, "HSE06": 2.89}, "InZn3 (5 values)": {"r²SCAN": 2.26, "LAK": 2.13, "HSE06": 2.38}}}, "the size of ¹⁷O's C_Q at the most changed O within 4 Å at charge 0, in MHz": {"values": 26, "how_many_of_those_are_of_a_form_that": {"is shallow in r²SCAN, and may ionise in a larger cell": 4, "leaves a lasting rearrangement of the film": 4}, "mean": {"r²SCAN": 2.95, "LAK": 2.77, "HSE06": 3.09}, "standard_deviation": {"r²SCAN": 1.33, "LAK": 1.22, "HSE06": 1.39}, "least": {"r²SCAN": 0.79, "LAK": 0.77, "HSE06": 0.73}, "mean_by_the_atom's_neighbours,_or_for_a_hydroxyl's_H_by_its_O's": {"GaZn3 (3 values)": {"r²SCAN": 2.03, "LAK": 1.95, "HSE06": 2.09}, "In2GaZn (3 values)": {"r²SCAN": 2.34, "LAK": 2.23, "HSE06": 2.48}, "InZn3 (5 values)": {"r²SCAN": 2.7, "LAK": 2.55, "HSE06": 2.8}}}, "the size of ⁶⁷Zn's C_Q at a metal with a share of the trapped electrons at charge 0, in MHz": {"values": 9, "how_many_of_those_are_of_a_form_that": {"is shallow in r²SCAN, and may ionise in a larger cell": 1, "leaves a lasting rearrangement of the film": 1}, "mean": {"r²SCAN": 15.1, "LAK": 15.6, "HSE06": 15.8}, "standard_deviation": {"r²SCAN": 5.1, "LAK": 5.3, "HSE06": 5.3}, "least": {"r²SCAN": 6.2, "LAK": 6.6, "HSE06": 6.5}, "most": {"HSE06": 20.6}}, "the size of ⁶⁷Zn's C_Q at the most changed metal within 4 Å at charge +2, in MHz": {"values": 14, "how_many_of_those_are_of_a_form_that": {"leaves a lasting rearrangement of the film": 4, "lies over another that a wider search found at its site": 1}, "mean": {"r²SCAN": 37.1, "LAK": 37.7, "HSE06": 37.7}, "standard_deviation": {"r²SCAN": 16.2, "LAK": 16.4, "HSE06": 16.3}, "least": {"r²SCAN": 15.5, "LAK": 15.8, "HSE06": 16.2}, "most": {"r²SCAN": 57.4, "LAK": 58.4, "HSE06": 58.2}, "mean_by_the_atom's_neighbours,_or_for_a_hydroxyl's_H_by_its_O's": {"3 O (5 values)": {"r²SCAN": 53.3, "LAK": 54.1, "HSE06": 54.3}, "4 O (8 values)": {"r²SCAN": 29.5, "LAK": 30.1, "HSE06": 30.0}}}, "the size of ⁷¹Ga's C_Q at a metal with a share of the trapped electrons at charge 0, in MHz": {"values": 7, "how_many_of_those_are_of_a_form_that": {"is shallow in r²SCAN, and may ionise in a larger cell": 1, "leaves a lasting rearrangement of the film": 1}, "mean": {"r²SCAN": 14.1, "LAK": 14.8, "HSE06": 14.8}, "standard_deviation": {"r²SCAN": 3.9, "LAK": 4.4, "HSE06": 4.3}}}